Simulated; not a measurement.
{"formula": "SnVSbO6", "space_group": "P-31c", "property": "magnetic ground state among collinear orders", "method": {"name": "r²SCAN+U (U = 1 eV on V)", "program": "dft", "known_error": "On oxides and halides with a U in our tests, it told rightly whether a magnet has a net moment or is an antiferromagnet in 158 of 184, missed measured ordered moments by 0.3 μB on average, and gave an order to 10 of 11 that really have none. Its competing phases and elements may have used any of our builds. Put on one zero, their energies agreed within 0.13 meV per atom in nine of ten, but about one magnetic run in fifty ended in another state."}, "notes": ["The moments are spins alone, and a site's is that within a sphere whose radius is about 0.4 of its atom's shortest bond.", "The values with spin–orbit coupling rest on a further run, with no atom moved and the spins started along c. All the others leave it out.", "In our tests on oxides, the gap in r²SCAN with a U missed measured ones by 0.5 eV on average, and was about as often too wide as too narrow."], "caution": "Some of these results are doubtful; see the notes after them.", "structure": {"cell": {"a": 5.124, "c": 8.873}, "sites": [["Sn", "2b", 0, 0, 0], ["V", "2c", "1/3", "2/3", 0.25], ["Sb", "2d", "2/3", "1/3", 0.25], ["O", "12i", 0.0036, 0.3424, 0.6301]], "relaxed_in": "r²SCAN+U (U = 1 eV on V)", "starting_structure": "a calculated one from the Alexandria database"}, "values": {"magnetic_order": "antiferromagnetic", "kind_of_order_is_decided_in_this_method": true, "net_moment_μB_per_formula_unit": 0.0, "site_moments_μB": {"V": [1.53, -1.53]}, "with_spin_orbit": {"sizes_of_spin_moments_μB": {"V": 1.53}}, "without_it_on_the_same_k_points": {"sizes_of_spin_moments_μB": {"V": 1.53}}, "list_of_orders": [{"order": "the ground state's order (spins opposed in 2/3 of the V–V pairs at 5.12 Å and 2/3 at 5.33 Å)", "energy_meV_per_magnetic_atom": -7.0}, {"order": "spins opposed in 2/3 of the V–V pairs at 5.12 Å and half at 5.33 Å", "energy_meV_per_magnetic_atom": -6.8}, {"order": "spins opposed in 2/3 of the V–V pairs at 5.12 Å and 1/3 at 5.33 Å", "energy_meV_per_magnetic_atom": -6.6}, {"order": "spins opposed in none of the V–V pairs at 5.12 Å and all at 5.33 Å", "energy_meV_per_magnetic_atom": -1.5}, {"order": "parallel spins", "energy_meV_per_magnetic_atom": 0}]}, "ground_state": {"method": "r²SCAN+U", "program": "dft", "energy_above_hull_meV_per_atom": 81}, "notes_on_the_results": {"notes": ["By their coarse meshes of k-points, the list's energies can be several meV off.", "Another structure of this formula, one built by analogy with a form of CrSnSbO₆, in space group P4_2nm, lies 81 meV per atom below the crystal.", "Spins are opposed in 2/3 of the V–V pairs at 5.12 Å and in 2/3 at 5.33 Å. The spins form alternating (110) layers, 2.6 Å apart.", "This is the lowest state found from seven collinear starts. The list's distances and energies, per V, are from rougher runs with fewer k-points, on the structure relaxed from parallel spins. With the full k-points, and relaxed only where that promised a gain, this state lies 7.0 meV per V below parallel spins. Relaxing this order promised next to no gain, so its structure is the one to which the parallel start relaxed. The list leaves out further states, from −0.8 up.", "The electrons with a U may settle in several states, and this is the lowest that a search found in this cell."]}}